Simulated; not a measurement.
{"formula": "BaMgCoF6", "space_group": "C2/c", "property": "surface energy and band edges", "of": {"face": "(1 1 1)", "terminations": ["F, with Ba at 0.66 Å beneath it as cut", "F, with Co at 0.23 Å and F at 0.86 Å beneath it as cut"]}, "method": {"name": "r²SCAN+U (U = 2.3 eV on Co) on a slab, with HSE06 for the band edges that are marked so", "program": "dft", "known_error": "Magnets with a gap are untested, and on ten faces of other crystals ionisation energies were on average 0.8 eV too low in r²SCAN and 0.4 eV off in HSE06, and up to 1.7 and 1.1 too low. No slab in those tests had a U."}, "notes": ["The slab was started in the crystal's magnetic order, and no other was tried at the face.", "The band edges are the crystal's own, and leave out the face's states in the gap, which either side may hold.", "The moments are sizes, for each element's outermost atoms, however deep those lie. Each is within a sphere whose radius is about 0.4 of its atom's shortest bond, so a change in that bond at the face changes the value by that alone.", "The cut isn't flat, but goes round some atoms.", "The cut breaks 6.2 Ba–F (2.61 Å), 4.7 Co–F (2.05 Å) and 1.6 Mg–F (1.99 Å) bonds per nm², for the two new faces together.", "The slab's two sides differ, so its energy and stress are their means, and any pair of numbers is in the order of the terminations.", "The slab is bare and stoichiometric. A learned potential (PET-OMat) chose its cut and starting positions, from which r²SCAN+U relaxed it, with its middle held. A reconstruction may have been missed.", "The remaining notes are on the crystal's structure and ground state.", "The crystal's structure is within 0.1 Å of space group P-31c.", "In our tests on five chlorides and bromides, the gap in r²SCAN with a U was up to 1.5 eV too narrow. We have tested no fluoride, whose gap may be several eV too narrow.", "r²SCAN+U can choose the wrong magnetic order, or give one to a crystal that really has none.", "With a U, an order of the d orbitals can distort a crystal far more than it really does."], "caution": "Some of these results are doubtful; see the notes after them.", "structure": {"cell": {"a": 5.33, "b": 9.277, "c": 11.127, "beta": 90.07}, "sites": [["Ba", "4a", 0, 0, 0], ["Mg", "4e", 0, 0.3344, 0.25], ["Co", "4e", 0, 0.667, 0.25], ["F", "8f", 0.1167, 0.4964, 0.3524], ["F", "8f", 0.1815, 0.1906, 0.3508], ["F", "8f", 0.1936, 0.1864, 0.8503]], "relaxed_in": "r²SCAN+U (U = 2.3 eV on Co)", "starting_structure": "a calculated one from the Alexandria database", "slab": {"atoms": 90, "thickness_A": 21.4, "surface_cell": {"a": 5.33, "b": 12.35, "gamma": 77.5}}}, "values": {"mean_surface_energy_J_per_m2": 0.61, "ionisation_energy_eV": [5.72, 6.43], "electron_affinity_eV": [1.73, 2.44], "ionisation_energy_hse06_eV": [6.2, 6.91], "electron_affinity_hse06_eV": [1.05, 1.76], "empty_surface_states_below_conduction_bottom_eV": 0.57, "mean_tensile_surface_stress_averaged_over_directions_N_per_m": 0.1, "outer_atoms_move_out_from_slab_middle_A": [{"F": -0.34}, {"F": -0.01}], "moment_within_spheres_of_topmost_atoms_μB": [{"Co": 2.56}, {"Co": 2.51}], "their_moment_within_spheres_in_the_crystal_μB": [{"Co": 2.64}, {"Co": 2.64}]}, "ground_state": {"method": "r²SCAN+U", "program": "dft", "energy_above_hull_meV_per_atom": 30, "magnetic_order": "ferromagnetic", "kind_of_order_is_decided_in_this_method": false}, "notes_on_the_results": {"notes": ["In HSE06 the crystal and the slab may have their open shells in different states, so its band edges are less sure.", "In the slab's middle, the orbitals that have a U started from the crystal's own filling. Near its faces they went on from a thinner slab's, which had started from that too. The free atoms were slightly shaken. Some or all of the outer Co ions ended in another filling than the crystal's. The outer ions' other fillings weren't searched, and one may lie lower.", "Another cut of this face gives 0.67 J/m², as the mean of its two sides.", "The remaining notes are on the crystal's structure and ground state.", "The crystal's relaxation began in space group P-31c with 18 atoms in the primitive cell, and didn't keep that symmetry.", "The magnetic order is undecided, since the lowest states are too close to rank with confidence."]}, "run_times": {"this_property": ["The learned potential PET-OMat, first guess at the structure, which DFT may not use (18 atoms): 12 s on 4 vCPUs (AMD EPYC).", "The learned potential PET-OMat, screening and relaxations of candidate slabs, 4 runs: from 57 s (at most 96 atoms, 1 face) to 7.2 min (at most 200 atoms, 3 faces) on 16 vCPUs, summing to 14 min.", "r²SCAN+U relaxation in a fixed cell, 11 runs (spin-polarised): from 32 s (18 atoms, 48 k-points, 5 steps) to 16 min (54 atoms, 8 k-points, cell with vacuum, 18 steps) on 16 vCPUs (AMD EPYC), summing to 72 min.", "r²SCAN+U single point, 14 runs (spin-polarised): from 12 s (18 atoms, 56 k-points) to 12 min (90 atoms, 8 k-points, cell with vacuum) on 16 vCPUs, summing to 36 min.", "r²SCAN+U single point, 2 runs (18 atoms, 48 k-points, spin-polarised): 33 to 46 s each on 4 vCPUs (AMD EPYC).", "r²SCAN+U single point with band energies, 3 runs (90 atoms, 8 k-points, bands at 22 k-points, spin-polarised, cell with vacuum): 5.9 to 7.6 min each on 16 vCPUs (AMD EPYC), summing to 21 min.", "r²SCAN+U single point with band energies, 2 runs (18 atoms, bands at 1 k-point, spin-polarised): 17 s (24 k-points) and 18 s (30 k-points) on 4 vCPUs (AMD EPYC).", "HSE06 single point (18 atoms, 24 k-points, spin-polarised): 41 s on 16 vCPUs (AMD EPYC).", "HSE06 single point, 3 runs (54 atoms, 3 k-points, spin-polarised, cell with vacuum): 74 min to 1.8 h each on 16 vCPUs (AMD EPYC), summing to 4.5 h.", "Together these used 111 vCPU-hours.", "These runs were for 5 cuts of its faces together."]}}